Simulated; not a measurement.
{"material": "PdIn on InGaAs₂(110)", "family": "semiconductors under one contact", "design": {"semiconductor": "InGaAs2", "face": "(110)", "contact": "PdIn"}, "name": "PdIn on InGaAs₂(110)", "semiconductor": "InGaAs2", "semiconductor_face": "(110)", "contact": "PdIn", "contact_structure": "CsCl type", "contact_space_group": "Pm-3m", "spin": "none, so any magnetic order is left out", "terminating_element": null, "segregated_element": null, "method": "Periodic cells of alternating semiconductor and contact, each with two interfaces and its own orientation of the contact, which takes the strain. The learned potential PET-MAD chose each cell's endings and arrangement. Our DFT code then relaxed all but the semiconductor's middle in r²SCAN (PAW, 480 eV). A barrier joins r²SCAN's Fermi level to the bulk's HSE06 band edges through the electrostatic potential in that middle, with spin–orbit coupling in the valence edge. It and the interface energy are means of the cell's two interfaces. The interface energy is against the bulk semiconductor and the strained contact, whose strain energy is the learned potential's, at the chemical potentials given, which are in the middle of any range that is left free, and against the pure element for any added atoms. That with no reservoir has each cell at the potentials that favour it least, of those that the two crystals allow with the difference between the two mixed elements held as given. A relaxation has settled once its forces are under 0.12 eV/Å and the next step promises under 0.03 eV, or once they are under 0.35 eV/Å and two steps have gained under 0.03 eV.", "check_against_measurements": {"summary": "The calculated electron barriers were compared with 84 published values, for cleanly laid metals and a few silicides on 16 semiconductors, and their difference between two semiconductors under one contact was 0.42 eV off (root mean square), or 0.38 eV without two partly finished cases. Diamond, SiC, GaN and ZnO were then set aside, as their barriers had been 0.6 to 1.2 eV off in separate checks of changing the contact, and on the other eleven it was 0.30 eV off, against 0.58 eV for predicting none, with barriers that were 0.16 eV too low on average, and nearly 0.4 eV on ZnS, ZnTe and CdTe. The difference between two contacts on one III–V crystal was worse than predicting none, and so was that between two nitrides or other such compounds on Si or Ge. On Ge, counting a later comparison, six of the seven contacts that were calculated under 0.35 eV measure 0.49 to 0.60. The ordered alloys, InAs, GaSb, AlSb, AlP, BP, BAs, BeTe, CdSe, the polar faces of CdS, compound contacts on any of these but Si and Ge, hole barriers, interface energies and the effect of changing the face are unchecked.", "properties": {"electron barrier": {"bar": "missed, with an error in a change of 0.42 eV, against a bar of 0.40 and 1.50 for predicting no change, once two partly finished cases are counted", "least_change_taken_as_resolved": "0.45 eV"}}, "failed": {"a barrier's change between two contacts on one III–V crystal": "an error in a change of 0.22 eV, against a bar of 0.40 and 0.17 for predicting no change", "a barrier's change between two nitrides or other such compounds on Si or Ge": "an error in a change of 0.36 eV, against a bar of 0.40 and 0.26 for predicting no change"}}, "notes": ["arsenic's chemical potential is against its layers as r²SCAN relaxed them, which lie much further apart than in grey arsenic", "every interface is clean and at 0 K; the search lets the outer 3 to 4 Å of each crystal mix, which for a reactive metal can take up most or all of the contact, as that may be only 11 Å thick", "the search is short and can miss the lowest arrangement, and the barriers have no image lowering or band bending", "the k-mesh is shifted to leave out the zone's centre, so states at a band's very edge aren't sampled; a negative barrier means that the Fermi level lies in the band, and its size is rough", "VASP supplied the band edges' small steps from the k-mesh to the true extrema, and the spin–orbit shift", "the two mixed elements' chemical potentials differ as the energies of formation of InAs and GaAs do, or as nearly as the contact allows", "InGaAs₂ is an ordered crystal, which stands for the alloy with equal parts"], "caution": "Some of these results are doubtful; see the notes after them.", "electron_barrier_eV": 0.05, "hole_barrier_eV": 0.47, "hse06_band_gap_eV": 0.52, "interface_energy_J_per_m2": 0.72, "interface_energy_with_no_reservoir_J_per_m2": 0.93, "values_are": "means over the cells", "cells_without_a_result": 0, "barrier_standard_error_eV": 0.07, "barrier_standard_error_is": "from the 0.14 eV by which such a contact's cells usually scatter", "chemical_potentials_against_the_elements_eV": {"In": -0.36, "Ga": -0.49, "As": -0.36, "Pd": -0.78}, "cells": [{"contact_face": "(100)", "contact_strains_percent": [4.1, -1.6], "area_angstrom2": 98.4, "formula": "As52Ga24In73Pd36", "electron_barrier_eV": 0.04, "hole_barrier_eV": 0.47, "interface_energy_J_per_m2": 0.65, "k_mesh": [4, 4, 1], "largest_force_eV_per_angstrom": 0.036, "relaxation_settled": true, "thickest_mixed_layer_angstrom": 0.0, "contact_atoms": 81, "contact_atoms_over_3.6_angstrom_from_the_semiconductors": 63, "structure_from_the_learned_potential": {"lattice_angstrom": [[8.308, 5.92, 0.0], [-8.308, 5.92, 0.0], [2.291, -2.642, 42.934]], "species": ["In", "In", "In", "In", "In", "In", "In", "In", "In", "Pd", "Pd", "Pd", "Pd", "Pd", "Pd", "Pd", "Pd", "Pd", "In", "In", "In", "In", "In", "In", "In", "In", "In", "As", "In", "As", "In", "In", "As", "As", "In", "Ga", "Ga", "As", "As", "Ga", "Ga", "As", "As", "As", "As", "As", "As", "In", "In", "In", "In", "Ga", "Ga", "Ga", "Ga", "As", "As", "As", "As", "As", "In", "As", "In", "As", "In", "As", "In", "Ga", "As", "Ga", "As", "Ga", "As", "Ga", "As", "As", "In", "As", "In", "As", "In", "As", "In", "Ga", "As", "Ga", "As", "Ga", "As", "Ga", "As", "As", "In", "As", "In", "As", "In", "As", "In", "Ga", "As", "Ga", "As", "Ga", "As", "Ga", "As", "As", "As", "As", "As", "In", "In", "In", "In", "Ga", "Ga", "Ga", "Ga", "As", "As", "As", "As", "As", "As", "In", "As", "In", "In", "As", "In", "In", "In", "In", "In", "In", "In", "In", "In", "In", "Pd", "Pd", "Pd", "Pd", "Pd", "Pd", "Pd", "Pd", "Pd", "In", "In", "In", "In", "In", "In", "In", "In", "In", "Pd", "Pd", "Pd", "Pd", "Pd", "Pd", "Pd", "Pd", "Pd", "In", "In", "In", "In", "In", "In", "In", "In", "In", "Pd", "Pd", "Pd", "Pd", "Pd", "Pd", "Pd", "Pd", "Pd"], "cartesian_positions_angstrom": [[-0.989, 9.476, -19.35], [-4.64, 4.224, -19.325], [-0.05, 4.847, -19.319], [2.634, 2.902, -19.307], [4.512, 5.609, -19.298], [1.83, 7.513, -19.286], [-1.956, 2.264, -19.278], [-7.457, 6.206, -19.265], [-2.795, 6.898, -19.26], [-3.436, 9.293, -17.756], [-0.395, 7.102, -17.736], [-5.058, 6.475, -17.724], [6.85, 5.816, -17.691], [1.39, 9.843, -17.695], [0.252, 2.62, -17.639], [2.223, 5.171, -17.612], [-2.317, 4.585, -17.623], [4.049, 7.952, -17.595], [-0.974, 9.418, -16.293], [2.666, 2.744, -16.177], [-4.618, 4.351, -16.069], [-1.934, 2.098, -16.057], [4.483, 5.561, -16.019], [-7.497, 6.128, -15.982], [-0.078, 4.946, -16.017], [-2.771, 6.94, -16.004], [1.809, 7.475, -15.995], [0.032, 10.588, -13.629], [-2.165, 8.818, -13.636], [4.196, 4.658, -13.472], [1.961, 8.767, -13.491], [2.09, 3.015, -13.479], [-4.218, 4.415, -13.416], [-0.042, 4.526, -13.387], [-2.094, 2.881, -13.42], [0.009, 11.812, -11.447], [-4.156, 5.935, -11.449], [-2.064, 7.304, -11.49], [-6.226, 7.28, -11.468], [0.005, 5.94, -11.378], [4.186, 5.939, -11.376], [2.078, 7.259, -11.381], [6.262, 7.256, -11.355], [0.012, 10.468, -9.361], [-4.145, 4.575, -9.36], [4.154, 4.542, -9.335], [-0.002, 4.558, -9.325], [-2.074, 8.879, -9.372], [2.072, 2.955, -9.358], [2.092, 8.89, -9.335], [-2.075, 2.974, -9.312], [0.002, 11.834, -7.272], [-4.148, 5.924, -7.267], [4.154, 5.913, -7.261], [0.006, 5.927, -7.256], [-2.071, 7.29, -7.285], [-6.231, 7.281, -7.28], [2.087, 7.285, -7.267], [6.232, 7.274, -7.261], [-4.154, 4.557, -5.193], [2.077, 8.88, -5.193], [0.0, 10.478, -5.193], [-2.077, 8.88, -5.193], [0.0, 4.557, -5.193], [-2.077, 2.96, -5.193], [4.154, 4.557, -5.193], [2.077, 2.96, -5.193], [-4.154, 5.92, -3.116], [2.077, 7.283, -3.116], [-8.308, 5.92, -3.116], [-2.077, 7.283, -3.116], [0.0, 5.92, -3.116], [6.231, 7.283, -3.116], [4.154, 5.92, -3.116], [-6.231, 7.283, -3.116], [-4.154, 4.557, -1.038], [2.077, 8.88, -1.038], [0.0, 10.478, -1.038], [-2.077, 8.88, -1.038], [0.0, 4.557, -1.038], [-2.077, 2.96, -1.038], [4.154, 4.557, -1.038], [2.077, 2.96, -1.038], [-4.154, 5.92, 1.038], [2.077, 7.283, 1.038], [-8.308, 5.92, 1.038], [-2.077, 7.283, 1.038], [0.0, 5.92, 1.038], [6.231, 7.283, 1.038], [4.154, 5.92, 1.038], [-6.231, 7.283, 1.038], [-4.154, 4.557, 3.116], [2.077, 8.88, 3.116], [0.0, 10.478, 3.116], [-2.077, 8.88, 3.116], [0.0, 4.557, 3.116], [-2.077, 2.96, 3.116], [4.154, 4.557, 3.116], [2.077, 2.96, 3.116], [-4.154, 5.92, 5.193], [2.077, 7.283, 5.193], [-8.308, 5.92, 5.193], [-2.077, 7.283, 5.193], [0.0, 5.92, 5.193], [6.231, 7.283, 5.193], [4.154, 5.92, 5.193], [-6.231, 7.283, 5.193], [-0.008, 10.459, 7.259], [4.146, 4.555, 7.26], [-4.153, 4.546, 7.279], [-0.001, 4.575, 7.287], [2.07, 2.978, 7.247], [-2.073, 2.97, 7.261], [-2.088, 8.872, 7.278], [2.072, 8.873, 7.285], [0.019, 11.854, 9.299], [4.146, 5.94, 9.308], [-4.156, 5.885, 9.366], [-0.015, 5.932, 9.377], [-6.212, 7.248, 9.277], [6.22, 7.256, 9.305], [-2.085, 7.275, 9.388], [2.076, 7.302, 9.411], [4.098, 4.52, 11.309], [-0.073, 4.405, 11.335], [2.051, 2.871, 11.34], [0.031, 10.576, 11.392], [-2.075, 8.937, 11.393], [-2.206, 2.847, 11.413], [-4.136, 4.669, 11.55], [1.977, 8.815, 11.557], [4.065, 4.925, 13.941], [0.309, 11.468, 13.943], [-3.369, 6.116, 13.91], [5.95, 7.463, 13.912], [1.366, 6.937, 13.918], [-0.476, 4.344, 13.988], [2.203, 2.086, 13.975], [-1.504, 8.655, 14.087], [3.166, 9.405, 14.215], [1.821, 4.579, 15.54], [-0.119, 2.026, 15.516], [6.356, 5.167, 15.54], [-3.913, 8.514, 15.558], [-2.772, 3.91, 15.61], [-5.646, 5.805, 15.619], [-0.934, 6.47, 15.64], [3.741, 7.082, 15.654], [0.699, 9.281, 15.679], [1.338, 6.883, 17.175], [-3.32, 6.192, 17.18], [5.962, 7.508, 17.202], [2.176, 2.254, 17.195], [0.334, 11.522, 17.218], [-1.537, 8.815, 17.224], [4.082, 4.83, 17.236], [-0.5, 4.22, 17.243], [3.153, 9.454, 17.263], [0.806, 9.167, 18.816], [-5.628, 5.864, 18.798], [-3.811, 8.45, 18.824], [3.638, 7.152, 18.819], [-2.831, 3.889, 18.824], [-0.993, 6.53, 18.8], [6.375, 5.212, 18.828], [-0.087, 1.947, 18.855], [1.774, 4.571, 18.835], [-1.48, 8.819, 20.418], [0.374, 11.46, 20.418], [2.222, 2.236, 20.421], [1.297, 6.863, 20.415], [3.146, 9.467, 20.428], [-3.323, 6.173, 20.41], [4.076, 4.864, 20.43], [5.918, 7.524, 20.424], [-0.54, 4.249, 20.455], [0.831, 9.168, 22.037], [-5.653, 5.822, 22.015], [-3.774, 8.48, 22.019], [3.622, 7.174, 22.022], [-2.843, 3.898, 22.055], [-1.048, 6.548, 22.034], [6.385, 5.216, 21.996], [-0.069, 1.942, 22.03], [1.8, 4.532, 22.036]]}, "structure_relaxed_in_r2scan": {"lattice_angstrom": [[8.308, 5.92, 0.0], [-8.308, 5.92, 0.0], [2.304, -2.643, 42.975]], "species": ["In", "In", "In", "In", "In", "In", "In", "In", "In", "Pd", "Pd", "Pd", "Pd", "Pd", "Pd", "Pd", "Pd", "Pd", "In", "In", "In", "In", "In", "In", "In", "In", "In", "As", "In", "As", "In", "In", "As", "As", "In", "Ga", "Ga", "As", "As", "Ga", "Ga", "As", "As", "As", "As", "As", "As", "In", "In", "In", "In", "Ga", "Ga", "Ga", "Ga", "As", "As", "As", "As", "As", "In", "As", "In", "As", "In", "As", "In", "Ga", "As", "Ga", "As", "Ga", "As", "Ga", "As", "As", "In", "As", "In", "As", "In", "As", "In", "Ga", "As", "Ga", "As", "Ga", "As", "Ga", "As", "As", "In", "As", "In", "As", "In", "As", "In", "Ga", "As", "Ga", "As", "Ga", "As", "Ga", "As", "As", "As", "As", "As", "In", "In", "In", "In", "Ga", "Ga", "Ga", "Ga", "As", "As", "As", "As", "As", "As", "In", "As", "In", "In", "As", "In", "In", "In", "In", "In", "In", "In", "In", "In", "In", "Pd", "Pd", "Pd", "Pd", "Pd", "Pd", "Pd", "Pd", "Pd", "In", "In", "In", "In", "In", "In", "In", "In", "In", "Pd", "Pd", "Pd", "Pd", "Pd", "Pd", "Pd", "Pd", "Pd", "In", "In", "In", "In", "In", "In", "In", "In", "In", "Pd", "Pd", "Pd", "Pd", "Pd", "Pd", "Pd", "Pd", "Pd"], "cartesian_positions_angstrom": [[-0.995, 9.475, -19.369], [-4.633, 4.236, -19.326], [-0.05, 4.845, -19.325], [2.621, 2.901, -19.296], [4.487, 5.604, -19.318], [1.819, 7.523, -19.28], [-1.963, 2.268, -19.271], [-7.468, 6.209, -19.279], [-2.796, 6.914, -19.255], [-3.433, 9.286, -17.786], [-0.416, 7.102, -17.74], [-5.077, 6.485, -17.723], [6.806, 5.812, -17.751], [1.421, 9.861, -17.719], [0.275, 2.595, -17.675], [2.216, 5.183, -17.635], [-2.315, 4.598, -17.651], [4.05, 7.938, -17.627], [-0.968, 9.428, -16.324], [2.656, 2.746, -16.163], [-4.593, 4.354, -16.063], [-1.924, 2.11, -16.078], [4.478, 5.57, -16.032], [-7.52, 6.133, -16.019], [-0.078, 4.935, -16.026], [-2.785, 6.973, -16.003], [1.795, 7.49, -16.014], [0.035, 10.582, -13.635], [-2.168, 8.797, -13.623], [4.232, 4.695, -13.449], [1.951, 8.734, -13.476], [2.135, 3.067, -13.46], [-4.224, 4.374, -13.403], [-0.037, 4.526, -13.381], [-2.08, 2.863, -13.421], [0.004, 11.806, -11.44], [-4.162, 5.919, -11.458], [-2.068, 7.284, -11.468], [-6.225, 7.275, -11.48], [0.004, 5.928, -11.369], [4.198, 5.952, -11.35], [2.074, 7.242, -11.352], [6.271, 7.261, -11.332], [0.011, 10.47, -9.35], [-4.144, 4.579, -9.354], [4.148, 4.541, -9.325], [0.004, 4.557, -9.314], [-2.076, 8.881, -9.373], [2.07, 2.942, -9.372], [2.095, 8.893, -9.332], [-2.07, 2.981, -9.306], [0.001, 11.837, -7.271], [-4.149, 5.925, -7.269], [4.154, 5.913, -7.26], [0.009, 5.93, -7.256], [-2.071, 7.289, -7.282], [-6.232, 7.282, -7.278], [2.088, 7.285, -7.262], [6.229, 7.273, -7.257], [-4.154, 4.557, -5.193], [2.077, 8.88, -5.193], [0.0, 10.478, -5.193], [-2.077, 8.88, -5.193], [0.0, 4.557, -5.193], [-2.077, 2.96, -5.193], [4.154, 4.557, -5.193], [2.077, 2.96, -5.193], [-4.154, 5.92, -3.116], [2.077, 7.283, -3.116], [-8.308, 5.92, -3.116], [-2.077, 7.283, -3.116], [0.0, 5.92, -3.116], [6.231, 7.283, -3.116], [4.154, 5.92, -3.116], [-6.231, 7.283, -3.116], [-4.154, 4.557, -1.038], [2.077, 8.88, -1.038], [0.0, 10.478, -1.038], [-2.077, 8.88, -1.038], [0.0, 4.557, -1.038], [-2.077, 2.96, -1.038], [4.154, 4.557, -1.038], [2.077, 2.96, -1.038], [-4.154, 5.92, 1.038], [2.077, 7.283, 1.038], [-8.308, 5.92, 1.038], [-2.077, 7.283, 1.038], [0.0, 5.92, 1.038], [6.231, 7.283, 1.038], [4.154, 5.92, 1.038], [-6.231, 7.283, 1.038], [-4.154, 4.557, 3.116], [2.077, 8.88, 3.116], [0.0, 10.478, 3.116], [-2.077, 8.88, 3.116], [0.0, 4.557, 3.116], [-2.077, 2.96, 3.116], [4.154, 4.557, 3.116], [2.077, 2.96, 3.116], [-4.154, 5.92, 5.193], [2.077, 7.283, 5.193], [-8.308, 5.92, 5.193], [-2.077, 7.283, 5.193], [0.0, 5.92, 5.193], [6.231, 7.283, 5.193], [4.154, 5.92, 5.193], [-6.231, 7.283, 5.193], [-0.013, 10.455, 7.248], [4.149, 4.549, 7.245], [-4.155, 4.547, 7.27], [-0.003, 4.575, 7.277], [2.073, 2.981, 7.243], [-2.072, 2.972, 7.257], [-2.091, 8.856, 7.291], [2.069, 8.873, 7.284], [0.028, 11.864, 9.273], [4.144, 5.927, 9.292], [-4.168, 5.878, 9.362], [-0.023, 5.916, 9.377], [-6.208, 7.254, 9.262], [6.215, 7.237, 9.273], [-2.088, 7.266, 9.398], [2.071, 7.279, 9.381], [4.101, 4.523, 11.299], [-0.09, 4.368, 11.318], [2.057, 2.863, 11.344], [0.059, 10.606, 11.367], [-2.041, 8.977, 11.376], [-2.22, 2.806, 11.396], [-4.139, 4.653, 11.561], [1.956, 8.778, 11.542], [4.07, 4.935, 13.943], [0.303, 11.494, 13.942], [-3.389, 6.132, 13.934], [5.932, 7.486, 13.93], [1.348, 6.961, 13.905], [-0.458, 4.356, 13.976], [2.223, 2.107, 13.997], [-1.527, 8.655, 14.08], [3.178, 9.414, 14.237], [1.826, 4.602, 15.543], [-0.114, 2.021, 15.531], [6.362, 5.175, 15.553], [-3.895, 8.506, 15.61], [-2.739, 3.938, 15.629], [-5.674, 5.797, 15.661], [-0.957, 6.478, 15.647], [3.717, 7.098, 15.659], [0.698, 9.269, 15.675], [1.341, 6.9, 17.16], [-3.324, 6.188, 17.195], [5.96, 7.522, 17.183], [2.169, 2.267, 17.183], [0.322, 11.516, 17.222], [-1.543, 8.812, 17.214], [4.093, 4.841, 17.237], [-0.484, 4.232, 17.24], [3.159, 9.456, 17.275], [0.789, 9.166, 18.822], [-5.648, 5.852, 18.79], [-3.835, 8.439, 18.805], [3.659, 7.167, 18.8], [-2.811, 3.894, 18.829], [-0.981, 6.523, 18.81], [6.382, 5.213, 18.805], [-0.089, 1.954, 18.806], [1.783, 4.596, 18.802], [-1.496, 8.836, 20.417], [0.366, 11.473, 20.454], [2.215, 2.246, 20.43], [1.317, 6.858, 20.428], [3.153, 9.472, 20.445], [-3.337, 6.174, 20.439], [4.085, 4.869, 20.448], [5.936, 7.522, 20.438], [-0.518, 4.238, 20.476], [0.821, 9.153, 22.07], [-5.669, 5.811, 22.072], [-3.774, 8.472, 22.066], [3.638, 7.192, 22.063], [-2.824, 3.91, 22.107], [-1.058, 6.56, 22.034], [6.38, 5.224, 22.072], [-0.057, 1.951, 22.093], [1.821, 4.538, 22.092]]}}, {"contact_face": "(210)", "contact_strains_percent": [4.1, -1.0], "area_angstrom2": 73.8, "formula": "As36Ga18In46Pd24", "electron_barrier_eV": 0.04, "hole_barrier_eV": 0.48, "interface_energy_J_per_m2": 0.77, "rough_electron_barriers_at_the_semiconductors_upper_and_lower_faces_from_the_field_in_its_middle_eV": [0.11, -0.03], "k_mesh": [4, 4, 1], "largest_force_eV_per_angstrom": 0.053, "relaxation_settled": true, "thickest_mixed_layer_angstrom": 0.0, "contact_atoms": 50, "contact_atoms_over_3.6_angstrom_from_the_semiconductors": 30, "structure_from_the_learned_potential": {"lattice_angstrom": [[4.154, 5.92, 0.0], [-8.308, 5.92, 0.0], [-2.002, -2.597, 38.53]], "species": ["In", "In", "In", "Pd", "Pd", "In", "In", "In", "Pd", "Pd", "Pd", "Pd", "In", "In", "In", "As", "In", "In", "As", "Ga", "As", "Ga", "As", "Ga", "As", "As", "As", "In", "In", "In", "Ga", "Ga", "Ga", "As", "As", "As", "As", "In", "As", "In", "As", "In", "Ga", "As", "Ga", "As", "Ga", "As", "As", "In", "As", "In", "As", "In", "Ga", "As", "Ga", "As", "Ga", "As", "As", "In", "As", "In", "As", "In", "Ga", "As", "Ga", "As", "Ga", "As", "As", "As", "As", "In", "In", "In", "Ga", "Ga", "As", "Ga", "As", "As", "As", "In", "In", "As", "In", "In", "In", "Pd", "Pd", "Pd", "In", "In", "Pd", "In", "Pd", "Pd", "In", "In", "In", "Pd", "Pd", "Pd", "In", "In", "In", "Pd", "Pd", "Pd", "In", "In", "In", "Pd", "Pd", "Pd", "In", "In", "In", "Pd", "Pd", "Pd"], "cartesian_positions_angstrom": [[-5.024, 9.931, -17.433], [0.629, 6.007, -17.448], [-2.101, 7.901, -17.19], [3.198, 6.592, -16.337], [-2.385, 10.611, -16.45], [-1.276, 3.401, -15.981], [-6.726, 7.44, -15.89], [-3.92, 5.748, -15.737], [0.04, 8.998, -15.493], [1.406, 4.341, -15.392], [-4.254, 8.441, -15.337], [-1.08, 6.062, -15.292], [1.381, 6.959, -14.333], [-4.016, 10.975, -14.217], [-2.015, 8.259, -13.912], [-0.289, 4.491, -13.316], [-6.046, 8.874, -13.285], [-3.104, 4.134, -13.206], [2.028, 7.313, -11.662], [-4.211, 11.78, -11.598], [-2.014, 7.381, -11.406], [-3.993, 5.876, -11.319], [-6.17, 7.147, -11.381], [0.011, 5.939, -11.29], [-4.183, 10.535, -9.417], [0.013, 4.501, -9.311], [-4.117, 4.571, -9.259], [-2.082, 2.931, -9.423], [-2.09, 8.981, -9.335], [-6.19, 8.849, -9.337], [-4.164, 11.843, -7.279], [-0.006, 5.909, -7.259], [-4.126, 5.947, -7.215], [2.071, 7.278, -7.314], [-2.064, 7.313, -7.296], [-6.224, 7.269, -7.26], [-4.154, 4.557, -5.193], [-2.077, 8.88, -5.193], [-4.154, 10.478, -5.193], [-6.231, 8.88, -5.193], [0.0, 4.557, -5.193], [-2.077, 2.96, -5.193], [-4.154, 5.92, -3.116], [-2.077, 7.283, -3.116], [-8.308, 5.92, -3.116], [-6.231, 7.283, -3.116], [0.0, 5.92, -3.116], [2.077, 7.283, -3.116], [-4.154, 4.557, -1.038], [-2.077, 8.88, -1.038], [-4.154, 10.478, -1.038], [-6.231, 8.88, -1.038], [0.0, 4.557, -1.038], [-2.077, 2.96, -1.038], [-4.154, 5.92, 1.038], [-2.077, 7.283, 1.038], [-8.308, 5.92, 1.038], [-6.231, 7.283, 1.038], [0.0, 5.92, 1.038], [2.077, 7.283, 1.038], [-4.154, 4.557, 3.116], [-2.077, 8.88, 3.116], [-4.154, 10.478, 3.116], [-6.231, 8.88, 3.116], [0.0, 4.557, 3.116], [-2.077, 2.96, 3.116], [-4.154, 5.92, 5.193], [-2.077, 7.283, 5.193], [-8.308, 5.92, 5.193], [-6.231, 7.283, 5.193], [0.0, 5.92, 5.193], [2.077, 7.283, 5.193], [-0.017, 4.49, 7.156], [-4.189, 4.519, 7.215], [-4.121, 10.506, 7.334], [-2.113, 2.952, 7.247], [-6.189, 8.883, 7.3], [-2.116, 8.812, 7.383], [-0.086, 5.799, 9.189], [-4.187, 5.878, 9.232], [1.996, 7.174, 9.241], [-4.091, 11.927, 9.395], [-6.134, 7.362, 9.453], [-2.108, 7.215, 9.614], [0.005, 4.15, 10.992], [-4.727, 4.253, 11.281], [-2.086, 2.531, 11.476], [-4.292, 11.072, 11.727], [-5.896, 8.933, 11.631], [-2.336, 7.678, 12.38], [0.343, 5.885, 12.861], [-2.428, 10.36, 13.229], [0.162, 8.624, 13.416], [2.883, 6.673, 13.456], [-6.959, 7.287, 13.913], [-4.128, 5.517, 14.036], [-4.462, 8.284, 13.967], [-1.355, 3.428, 14.252], [1.235, 4.247, 14.956], [-1.502, 6.169, 14.849], [-4.42, 10.75, 15.361], [-1.806, 8.881, 15.486], [1.114, 6.985, 15.645], [-0.27, 1.653, 16.191], [-3.348, 3.866, 16.212], [-6.022, 5.693, 16.147], [-5.97, 8.431, 16.824], [-0.598, 4.579, 16.966], [-3.411, 6.58, 16.9], [2.148, 5.253, 17.688], [-0.855, 7.366, 17.708], [-3.451, 9.238, 17.823], [-7.737, 6.081, 18.348], [-2.227, 2.183, 18.294], [-5.032, 4.175, 18.395], [0.471, 2.945, 18.899], [-2.441, 4.988, 19.018], [-5.046, 6.917, 19.135], [-5.291, 9.639, 19.861], [0.212, 5.684, 19.751], [-2.471, 7.652, 20.029], [2.77, 6.494, 20.436], [0.166, 8.474, 20.453], [-2.632, 10.484, 20.519]]}, "structure_relaxed_in_r2scan": {"lattice_angstrom": [[4.154, 5.92, 0.0], [-8.308, 5.92, 0.0], [-2.044, -2.632, 38.516]], "species": ["In", "In", "In", "Pd", "Pd", "In", "In", "In", "Pd", "Pd", "Pd", "Pd", "In", "In", "In", "As", "In", "In", "As", "Ga", "As", "Ga", "As", "Ga", "As", "As", "As", "In", "In", "In", "Ga", "Ga", "Ga", "As", "As", "As", "As", "In", "As", "In", "As", "In", "Ga", "As", "Ga", "As", "Ga", "As", "As", "In", "As", "In", "As", "In", "Ga", "As", "Ga", "As", "Ga", "As", "As", "In", "As", "In", "As", "In", "Ga", "As", "Ga", "As", "Ga", "As", "As", "As", "As", "In", "In", "In", "Ga", "Ga", "As", "Ga", "As", "As", "As", "In", "In", "As", "In", "In", "In", "Pd", "Pd", "Pd", "In", "In", "Pd", "In", "Pd", "Pd", "In", "In", "In", "Pd", "Pd", "Pd", "In", "In", "In", "Pd", "Pd", "Pd", "In", "In", "In", "Pd", "Pd", "Pd", "In", "In", "In", "Pd", "Pd", "Pd"], "cartesian_positions_angstrom": [[-5.004, 9.944, -17.411], [0.66, 6.024, -17.448], [-2.089, 7.9, -17.164], [3.241, 6.566, -16.338], [-2.378, 10.613, -16.428], [-1.296, 3.382, -15.984], [-6.716, 7.444, -15.912], [-3.904, 5.759, -15.719], [0.032, 9.011, -15.534], [1.372, 4.329, -15.377], [-4.276, 8.454, -15.322], [-1.045, 6.045, -15.313], [1.412, 6.982, -14.359], [-4.044, 10.988, -14.201], [-2.005, 8.257, -13.949], [-0.318, 4.496, -13.308], [-6.061, 8.841, -13.276], [-3.124, 4.065, -13.185], [2.016, 7.326, -11.64], [-4.22, 11.788, -11.597], [-2.022, 7.398, -11.424], [-3.988, 5.864, -11.341], [-6.179, 7.132, -11.36], [0.003, 5.954, -11.304], [-4.19, 10.533, -9.402], [-0.0, 4.507, -9.314], [-4.116, 4.583, -9.246], [-2.096, 2.928, -9.417], [-2.09, 8.986, -9.346], [-6.199, 8.85, -9.341], [-4.167, 11.836, -7.283], [-0.01, 5.904, -7.267], [-4.128, 5.951, -7.218], [2.066, 7.276, -7.304], [-2.063, 7.318, -7.298], [-6.228, 7.273, -7.256], [-4.154, 4.557, -5.193], [-2.077, 8.88, -5.193], [-4.154, 10.478, -5.193], [-6.231, 8.88, -5.193], [0.0, 4.557, -5.193], [-2.077, 2.96, -5.193], [-4.154, 5.92, -3.116], [-2.077, 7.283, -3.116], [-8.308, 5.92, -3.116], [-6.231, 7.283, -3.116], [0.0, 5.92, -3.116], [2.077, 7.283, -3.116], [-4.154, 4.557, -1.038], [-2.077, 8.88, -1.038], [-4.154, 10.478, -1.038], [-6.231, 8.88, -1.038], [0.0, 4.557, -1.038], [-2.077, 2.96, -1.038], [-4.154, 5.92, 1.038], [-2.077, 7.283, 1.038], [-8.308, 5.92, 1.038], [-6.231, 7.283, 1.038], [0.0, 5.92, 1.038], [2.077, 7.283, 1.038], [-4.154, 4.557, 3.116], [-2.077, 8.88, 3.116], [-4.154, 10.478, 3.116], [-6.231, 8.88, 3.116], [0.0, 4.557, 3.116], [-2.077, 2.96, 3.116], [-4.154, 5.92, 5.193], [-2.077, 7.283, 5.193], [-8.308, 5.92, 5.193], [-6.231, 7.283, 5.193], [0.0, 5.92, 5.193], [2.077, 7.283, 5.193], [-0.014, 4.516, 7.159], [-4.193, 4.521, 7.197], [-4.12, 10.513, 7.316], [-2.107, 2.969, 7.245], [-6.191, 8.894, 7.304], [-2.116, 8.814, 7.382], [-0.091, 5.856, 9.189], [-4.177, 5.862, 9.243], [2.014, 7.195, 9.228], [-4.082, 11.933, 9.384], [-6.133, 7.366, 9.436], [-2.124, 7.253, 9.619], [0.043, 4.185, 10.947], [-4.772, 4.249, 11.279], [-2.036, 2.564, 11.468], [-4.284, 11.061, 11.709], [-5.894, 8.931, 11.649], [-2.289, 7.647, 12.445], [0.32, 5.871, 12.873], [-2.433, 10.343, 13.249], [0.21, 8.627, 13.426], [2.879, 6.673, 13.449], [-6.957, 7.294, 13.918], [-4.101, 5.502, 14.037], [-4.459, 8.253, 14.031], [-1.385, 3.407, 14.307], [1.219, 4.2, 14.937], [-1.495, 6.146, 14.909], [-4.427, 10.725, 15.317], [-1.826, 8.874, 15.484], [1.118, 6.96, 15.637], [-0.268, 1.601, 16.189], [-3.403, 3.838, 16.224], [-6.017, 5.7, 16.107], [-5.97, 8.424, 16.862], [-0.573, 4.561, 16.982], [-3.437, 6.574, 16.933], [2.211, 5.258, 17.641], [-0.873, 7.37, 17.686], [-3.444, 9.234, 17.862], [-7.71, 6.067, 18.351], [-2.235, 2.177, 18.272], [-5.036, 4.181, 18.413], [0.434, 2.904, 18.923], [-2.413, 4.966, 19.03], [-5.058, 6.908, 19.184], [-5.31, 9.641, 19.857], [0.237, 5.662, 19.713], [-2.476, 7.626, 20.066], [2.745, 6.502, 20.429], [0.155, 8.435, 20.421], [-2.629, 10.471, 20.523]]}}, {"contact_face": "(100)", "contact_strains_percent": [4.4, -1.9], "area_angstrom2": 98.4, "formula": "As52Ga24In72Pd36", "electron_barrier_eV": 0.06, "hole_barrier_eV": 0.46, "interface_energy_J_per_m2": 0.72, "k_mesh": [4, 2, 1], "largest_force_eV_per_angstrom": 0.045, "relaxation_settled": true, "thickest_mixed_layer_angstrom": 0.0, "contact_atoms": 80, "contact_atoms_over_3.6_angstrom_from_the_semiconductors": 60, "structure_from_the_learned_potential": {"lattice_angstrom": [[4.154, 5.92, 0.0], [-12.462, 5.92, 0.0], [-6.367, 0.895, 42.702]], "species": ["In", "In", "In", "In", "In", "In", "In", "In", "In", "Pd", "Pd", "Pd", "Pd", "Pd", "Pd", "Pd", "Pd", "Pd", "In", "In", "In", "In", "In", "In", "In", "In", "In", "In", "As", "In", "As", "In", "As", "In", "As", "Ga", "Ga", "As", "As", "As", "Ga", "Ga", "As", "As", "As", "As", "As", "In", "In", "In", "In", "Ga", "Ga", "Ga", "Ga", "As", "As", "As", "As", "As", "In", "As", "In", "As", "In", "As", "In", "Ga", "As", "Ga", "As", "Ga", "As", "Ga", "As", "As", "In", "As", "In", "As", "In", "As", "In", "Ga", "As", "Ga", "As", "Ga", "As", "Ga", "As", "As", "In", "As", "In", "As", "In", "As", "In", "Ga", "As", "Ga", "As", "Ga", "As", "Ga", "As", "As", "As", "As", "As", "In", "In", "In", "In", "Ga", "Ga", "Ga", "Ga", "As", "As", "As", "As", "As", "As", "As", "As", "In", "In", "In", "In", "In", "In", "In", "In", "In", "In", "In", "In", "Pd", "Pd", "Pd", "Pd", "Pd", "Pd", "Pd", "Pd", "Pd", "In", "In", "In", "In", "In", "In", "In", "In", "In", "Pd", "Pd", "Pd", "Pd", "Pd", "Pd", "Pd", "Pd", "Pd", "In", "In", "In", "In", "In", "In", "In", "In", "In", "Pd", "Pd", "Pd", "Pd", "Pd", "Pd", "Pd", "Pd", "Pd"], "cartesian_positions_angstrom": [[-8.309, 9.23, -19.267], [-5.544, 5.229, -19.37], [-2.356, 4.839, -19.352], [1.027, 4.061, -19.254], [-1.911, 8.072, -19.326], [1.554, 7.303, -19.221], [-8.893, 6.038, -19.21], [-5.284, 8.721, -19.254], [-11.913, 6.884, -18.943], [-3.826, 6.786, -17.824], [-0.526, 6.201, -17.737], [-0.948, 3.079, -17.711], [-4.017, 3.25, -17.74], [-7.594, 4.073, -17.647], [2.908, 5.16, -17.569], [-6.889, 6.995, -17.668], [-6.562, 10.745, -17.477], [-10.719, 7.854, -16.326], [-8.271, 8.944, -16.21], [-5.483, 5.17, -16.154], [-2.432, 4.896, -16.137], [-1.901, 7.958, -16.133], [1.547, 7.379, -16.082], [-5.132, 8.454, -16.057], [0.744, 4.443, -16.023], [-8.785, 5.874, -15.828], [-12.333, 6.061, -15.38], [-10.487, 8.6, -13.679], [-4.108, 4.714, -13.674], [-2.172, 2.754, -13.588], [-0.077, 4.397, -13.456], [-2.07, 8.943, -13.538], [-8.254, 4.745, -13.415], [-6.13, 8.966, -13.471], [-8.393, 10.34, -13.316], [-4.114, 5.974, -11.502], [-0.009, 5.859, -11.434], [-10.406, 7.231, -11.446], [-2.03, 7.315, -11.476], [-6.186, 7.33, -11.44], [-8.276, 5.986, -11.338], [-8.324, 11.78, -11.308], [-2.103, 1.295, -11.418], [-4.137, 4.585, -9.41], [-0.029, 4.533, -9.344], [-8.271, 4.577, -9.315], [-8.312, 10.438, -9.268], [-10.412, 8.871, -9.38], [-2.105, 2.941, -9.361], [-2.046, 8.891, -9.365], [-6.191, 8.903, -9.335], [-4.143, 5.916, -7.286], [-0.005, 5.913, -7.268], [-8.311, 11.849, -7.239], [-8.299, 5.937, -7.248], [-10.387, 7.288, -7.285], [-2.069, 7.291, -7.287], [-2.086, 1.361, -7.273], [-6.213, 7.286, -7.273], [-8.308, 4.557, -5.193], [-6.231, 8.88, -5.193], [-4.154, 4.557, -5.193], [-6.231, 2.96, -5.193], [-8.308, 10.478, -5.193], [-10.385, 8.88, -5.193], [0.0, 4.557, -5.193], [-2.077, 2.96, -5.193], [-8.308, 5.92, -3.116], [-6.231, 7.283, -3.116], [-4.154, 5.92, -3.116], [-2.077, 7.283, -3.116], [-12.462, 5.92, -3.116], [-10.385, 7.283, -3.116], [0.0, 5.92, -3.116], [-2.077, 1.363, -3.116], [-8.308, 4.557, -1.038], [-6.231, 8.88, -1.038], [-4.154, 4.557, -1.038], [-6.231, 2.96, -1.038], [-8.308, 10.478, -1.038], [-10.385, 8.88, -1.038], [0.0, 4.557, -1.038], [-2.077, 2.96, -1.038], [-8.308, 5.92, 1.038], [-6.231, 7.283, 1.038], [-4.154, 5.92, 1.038], [-2.077, 7.283, 1.038], [-12.462, 5.92, 1.038], [-10.385, 7.283, 1.038], [0.0, 5.92, 1.038], [-2.077, 1.363, 1.038], [-8.308, 4.557, 3.116], [-6.231, 8.88, 3.116], [-4.154, 4.557, 3.116], [-2.077, 8.88, 3.116], [-8.308, 10.478, 3.116], [-10.385, 8.88, 3.116], [0.0, 4.557, 3.116], [-2.077, 2.96, 3.116], [-8.308, 5.92, 5.193], [-6.231, 7.283, 5.193], [-4.154, 5.92, 5.193], [-2.077, 7.283, 5.193], [-12.462, 5.92, 5.193], [-10.385, 7.283, 5.193], [0.0, 5.92, 5.193], [-2.077, 1.363, 5.193], [-8.308, 10.44, 7.223], [-8.291, 4.567, 7.255], [-0.033, 4.511, 7.247], [-4.15, 4.571, 7.284], [-6.205, 8.884, 7.268], [-2.062, 8.884, 7.279], [-10.403, 8.869, 7.288], [-2.116, 2.926, 7.298], [-8.286, 5.964, 9.288], [-8.316, 11.784, 9.265], [-0.034, 5.831, 9.319], [-4.141, 5.957, 9.34], [2.041, 7.176, 9.355], [-6.212, 7.322, 9.375], [-10.407, 7.255, 9.38], [-2.046, 7.293, 9.385], [-8.236, 4.646, 11.324], [-8.348, 10.452, 11.333], [-0.15, 4.403, 11.393], [-4.098, 4.62, 11.421], [-6.14, 8.915, 11.457], [-2.094, 8.784, 11.567], [-2.191, 2.649, 11.564], [-10.358, 8.626, 11.614], [-2.126, 5.685, 13.078], [-8.209, 12.005, 13.534], [-8.751, 5.712, 13.739], [-4.717, 8.152, 13.894], [0.84, 4.249, 13.951], [-5.351, 4.75, 14.002], [-7.956, 8.734, 13.976], [0.848, 7.671, 14.042], [-1.859, 8.066, 14.1], [-10.468, 7.782, 14.216], [-0.781, 2.203, 15.265], [-6.657, 6.777, 15.486], [-6.342, 10.342, 15.488], [-7.548, 3.996, 15.59], [3.06, 4.699, 15.528], [-3.617, 6.181, 15.514], [-0.657, 5.768, 15.483], [-2.316, 4.077, 16.772], [-1.799, 7.832, 16.897], [-11.84, 6.36, 16.919], [1.514, 6.795, 16.907], [-4.986, 8.296, 17.078], [0.924, 3.65, 16.968], [-8.773, 5.837, 17.13], [-8.145, 8.789, 17.101], [-5.391, 4.892, 17.144], [-0.871, 2.265, 18.578], [2.938, 4.85, 18.532], [-10.22, 7.743, 18.74], [-3.958, 2.868, 18.622], [-0.586, 5.746, 18.434], [-3.242, 9.77, 18.709], [-3.52, 6.3, 18.567], [-6.358, 10.243, 18.721], [-6.692, 6.849, 18.724], [0.837, 3.758, 20.18], [-11.973, 6.224, 20.223], [-8.218, 8.897, 20.273], [-2.199, 4.317, 20.173], [1.425, 6.832, 20.137], [-5.314, 4.963, 20.282], [-1.791, 7.664, 20.209], [-8.725, 5.749, 20.304], [-4.878, 8.217, 20.252], [-0.917, 2.205, 21.83], [2.679, 4.974, 21.83], [-10.278, 7.808, 21.793], [-4.01, 2.909, 21.756], [-0.488, 5.766, 21.87], [-3.083, 9.65, 21.844], [-3.407, 6.301, 22.014], [-6.238, 10.039, 21.838], [-6.696, 6.928, 21.862]]}, "structure_relaxed_in_r2scan": {"lattice_angstrom": [[4.154, 5.92, 0.0], [-12.462, 5.92, 0.0], [-6.382, 0.906, 42.714]], "species": ["In", "In", "In", "In", "In", "In", "In", "In", "In", "Pd", "Pd", "Pd", "Pd", "Pd", "Pd", "Pd", "Pd", "Pd", "In", "In", "In", "In", "In", "In", "In", "In", "In", "In", "As", "In", "As", "In", "As", "In", "As", "Ga", "Ga", "As", "As", "As", "Ga", "Ga", "As", "As", "As", "As", "As", "In", "In", "In", "In", "Ga", "Ga", "Ga", "Ga", "As", "As", "As", "As", "As", "In", "As", "In", "As", "In", "As", "In", "Ga", "As", "Ga", "As", "Ga", "As", "Ga", "As", "As", "In", "As", "In", "As", "In", "As", "In", "Ga", "As", "Ga", "As", "Ga", "As", "Ga", "As", "As", "In", "As", "In", "As", "In", "As", "In", "Ga", "As", "Ga", "As", "Ga", "As", "Ga", "As", "As", "As", "As", "As", "In", "In", "In", "In", "Ga", "Ga", "Ga", "Ga", "As", "As", "As", "As", "As", "As", "As", "As", "In", "In", "In", "In", "In", "In", "In", "In", "In", "In", "In", "In", "Pd", "Pd", "Pd", "Pd", "Pd", "Pd", "Pd", "Pd", "Pd", "In", "In", "In", "In", "In", "In", "In", "In", "In", "Pd", "Pd", "Pd", "Pd", "Pd", "Pd", "Pd", "Pd", "Pd", "In", "In", "In", "In", "In", "In", "In", "In", "In", "Pd", "Pd", "Pd", "Pd", "Pd", "Pd", "Pd", "Pd", "Pd"], "cartesian_positions_angstrom": [[-8.316, 9.264, -19.3], [-5.538, 5.222, -19.377], [-2.352, 4.85, -19.375], [1.011, 4.052, -19.266], [-1.906, 8.063, -19.33], [1.533, 7.32, -19.219], [-8.9, 6.039, -19.222], [-5.273, 8.738, -19.246], [-11.906, 6.896, -18.937], [-3.836, 6.762, -17.847], [-0.508, 6.206, -17.725], [-0.965, 3.066, -17.744], [-4.052, 3.32, -17.785], [-7.561, 4.057, -17.653], [2.847, 5.186, -17.571], [-6.904, 7.036, -17.74], [-6.577, 10.753, -17.509], [-10.724, 7.83, -16.295], [-8.294, 8.949, -16.268], [-5.504, 5.214, -16.162], [-2.451, 4.922, -16.183], [-1.919, 7.988, -16.147], [1.499, 7.416, -16.095], [-5.171, 8.476, -16.094], [0.699, 4.429, -16.004], [-8.765, 5.86, -15.857], [-12.37, 6.038, -15.382], [-10.49, 8.562, -13.67], [-4.105, 4.725, -13.662], [-2.183, 2.746, -13.596], [-0.05, 4.352, -13.399], [-2.033, 8.913, -13.531], [-8.217, 4.746, -13.4], [-6.085, 8.955, -13.465], [-8.379, 10.294, -13.306], [-4.11, 5.966, -11.487], [-0.009, 5.861, -11.428], [-10.399, 7.211, -11.418], [-2.03, 7.31, -11.449], [-6.176, 7.327, -11.417], [-8.267, 5.98, -11.329], [-8.32, 11.768, -11.318], [-2.098, 1.293, -11.414], [-4.134, 4.588, -9.393], [-0.028, 4.544, -9.333], [-8.264, 4.579, -9.302], [-8.315, 10.438, -9.267], [-10.419, 8.873, -9.384], [-2.099, 2.939, -9.368], [-2.042, 8.89, -9.358], [-6.186, 8.907, -9.336], [-4.142, 5.915, -7.284], [-0.005, 5.913, -7.266], [-8.312, 11.848, -7.244], [-8.297, 5.937, -7.248], [-10.387, 7.288, -7.283], [-2.067, 7.29, -7.276], [-2.085, 1.362, -7.271], [-6.212, 7.29, -7.27], [-8.308, 4.557, -5.193], [-6.231, 8.88, -5.193], [-4.154, 4.557, -5.193], [-6.231, 2.96, -5.193], [-8.308, 10.478, -5.193], [-10.385, 8.88, -5.193], [0.0, 4.557, -5.193], [-2.077, 2.96, -5.193], [-8.308, 5.92, -3.116], [-6.231, 7.283, -3.116], [-4.154, 5.92, -3.116], [-2.077, 7.283, -3.116], [-12.462, 5.92, -3.116], [-10.385, 7.283, -3.116], [0.0, 5.92, -3.116], [-2.077, 1.363, -3.116], [-8.308, 4.557, -1.038], [-6.231, 8.88, -1.038], [-4.154, 4.557, -1.038], [-6.231, 2.96, -1.038], [-8.308, 10.478, -1.038], [-10.385, 8.88, -1.038], [0.0, 4.557, -1.038], [-2.077, 2.96, -1.038], [-8.308, 5.92, 1.038], [-6.231, 7.283, 1.038], [-4.154, 5.92, 1.038], [-2.077, 7.283, 1.038], [-12.462, 5.92, 1.038], [-10.385, 7.283, 1.038], [0.0, 5.92, 1.038], [-2.077, 1.363, 1.038], [-8.308, 4.557, 3.116], [-6.231, 8.88, 3.116], [-4.154, 4.557, 3.116], [-2.077, 8.88, 3.116], [-8.308, 10.478, 3.116], [-10.385, 8.88, 3.116], [0.0, 4.557, 3.116], [-2.077, 2.96, 3.116], [-8.308, 5.92, 5.193], [-6.231, 7.283, 5.193], [-4.154, 5.92, 5.193], [-2.077, 7.283, 5.193], [-12.462, 5.92, 5.193], [-10.385, 7.283, 5.193], [0.0, 5.92, 5.193], [-2.077, 1.363, 5.193], [-8.304, 10.443, 7.217], [-8.289, 4.572, 7.246], [-0.029, 4.521, 7.245], [-4.146, 4.578, 7.271], [-6.2, 8.884, 7.271], [-2.057, 8.894, 7.268], [-10.403, 8.874, 7.287], [-2.112, 2.928, 7.301], [-8.282, 5.962, 9.285], [-8.306, 11.776, 9.27], [-0.029, 5.846, 9.321], [-4.126, 5.964, 9.335], [2.054, 7.182, 9.348], [-6.205, 7.325, 9.362], [-10.401, 7.25, 9.354], [-2.04, 7.302, 9.344], [-8.186, 4.646, 11.315], [-8.347, 10.426, 11.334], [-0.153, 4.396, 11.383], [-4.108, 4.632, 11.419], [-6.102, 8.92, 11.453], [-2.061, 8.737, 11.569], [-2.214, 2.628, 11.583], [-10.364, 8.596, 11.614], [-2.125, 5.691, 13.08], [-8.171, 11.968, 13.56], [-8.702, 5.69, 13.76], [-4.741, 8.149, 13.93], [0.795, 4.204, 13.964], [-5.341, 4.723, 14.02], [-7.902, 8.692, 14.04], [0.843, 7.719, 14.087], [-1.881, 8.055, 14.112], [-10.433, 7.773, 14.179], [-0.782, 2.208, 15.293], [-6.635, 6.726, 15.543], [-6.364, 10.422, 15.479], [-7.545, 3.968, 15.627], [3.025, 4.656, 15.514], [-3.617, 6.175, 15.531], [-0.664, 5.759, 15.498], [-2.33, 4.065, 16.76], [-1.786, 7.822, 16.921], [-11.877, 6.362, 16.928], [1.517, 6.783, 16.918], [-5.008, 8.304, 17.076], [0.908, 3.688, 16.994], [-8.765, 5.847, 17.125], [-8.129, 8.791, 17.116], [-5.366, 4.856, 17.165], [-0.858, 2.285, 18.584], [2.955, 4.834, 18.524], [-10.243, 7.721, 18.703], [-3.927, 2.851, 18.634], [-0.595, 5.75, 18.441], [-3.253, 9.742, 18.71], [-3.563, 6.318, 18.591], [-6.38, 10.304, 18.693], [-6.686, 6.842, 18.728], [0.854, 3.767, 20.184], [-11.996, 6.237, 20.236], [-8.226, 8.908, 20.266], [-2.204, 4.325, 20.177], [1.444, 6.828, 20.147], [-5.328, 4.959, 20.293], [-1.786, 7.649, 20.226], [-8.725, 5.749, 20.294], [-4.902, 8.224, 20.254], [-0.898, 2.224, 21.858], [2.677, 4.979, 21.873], [-10.279, 7.801, 21.801], [-4.024, 2.921, 21.763], [-0.483, 5.753, 21.855], [-3.109, 9.634, 21.817], [-3.441, 6.334, 22.035], [-6.25, 10.066, 21.836], [-6.726, 6.951, 21.879]]}}, {"contact_face": "(111)", "contact_strains_percent": [3.8, 2.5], "area_angstrom2": 98.4, "formula": "As50Ga24In62Pd30", "electron_barrier_eV": 0.06, "hole_barrier_eV": 0.46, "interface_energy_J_per_m2": 0.74, "k_mesh": [4, 2, 1], "largest_force_eV_per_angstrom": 0.086, "relaxation_settled": true, "thickest_mixed_layer_angstrom": 0.0, "contact_atoms": 65, "contact_atoms_over_3.6_angstrom_from_the_semiconductors": 44, "structure_from_the_learned_potential": {"lattice_angstrom": [[-8.308, 0.0, 0.0], [-4.154, -11.84, 0.0], [1.099, -1.757, 39.179]], "species": ["Pd", "Pd", "Pd", "Pd", "Pd", "In", "In", "In", "In", "In", "Pd", "Pd", "Pd", "Pd", "Pd", "In", "In", "In", "In", "In", "In", "In", "In", "In", "In", "As", "As", "As", "As", "As", "As", "Ga", "Ga", "Ga", "Ga", "As", "As", "As", "As", "As", "In", "In", "In", "In", "Ga", "Ga", "Ga", "Ga", "As", "As", "As", "As", "As", "In", "As", "In", "As", "In", "As", "In", "Ga", "As", "Ga", "As", "Ga", "As", "Ga", "As", "As", "In", "As", "In", "As", "In", "As", "In", "Ga", "As", "Ga", "As", "Ga", "As", "Ga", "As", "As", "In", "As", "In", "As", "In", "As", "In", "Ga", "As", "Ga", "As", "Ga", "As", "Ga", "As", "As", "As", "As", "As", "In", "In", "In", "In", "Ga", "Ga", "Ga", "Ga", "As", "As", "As", "As", "In", "As", "In", "As", "As", "Pd", "In", "In", "In", "In", "In", "Pd", "Pd", "Pd", "Pd", "In", "In", "In", "In", "In", "Pd", "Pd", "Pd", "Pd", "Pd", "In", "In", "In", "In", "In", "Pd", "Pd", "Pd", "Pd", "Pd", "In", "In", "In", "In", "In", "Pd", "Pd", "Pd", "Pd", "Pd", "In", "In", "In", "In", "In"], "cartesian_positions_angstrom": [[-3.986, -1.806, -18.488], [-8.147, -4.012, -18.332], [-8.018, -8.806, -18.256], [-12.256, -11.143, -18.095], [-3.907, -6.442, -18.365], [-9.482, -11.152, -17.408], [-5.264, -8.687, -17.369], [-9.493, -6.423, -17.384], [-1.144, -1.654, -17.319], [-5.286, -4.066, -17.357], [-6.617, -1.747, -16.624], [-6.806, -6.446, -16.557], [-10.834, -8.798, -16.542], [-6.588, -10.903, -16.463], [-2.453, -3.96, -16.396], [-3.87, -1.348, -15.792], [-8.009, -4.146, -15.608], [-8.286, -8.806, -15.528], [-3.88, -6.197, -15.602], [-12.253, -11.423, -15.383], [-6.017, -9.778, -13.96], [-10.846, -9.215, -13.855], [-7.247, -6.647, -13.814], [-2.028, -3.247, -13.768], [-6.368, -2.888, -13.554], [-8.446, -1.324, -13.33], [-4.495, -7.368, -13.322], [-4.104, -1.646, -13.229], [-10.433, -10.467, -11.541], [-2.014, -4.67, -11.54], [-6.266, -10.497, -11.446], [-4.187, 0.003, -11.38], [-8.205, -5.933, -11.375], [-8.356, -0.022, -11.281], [-4.164, -5.915, -11.327], [-6.192, -4.478, -11.401], [-8.306, -7.286, -9.34], [-4.133, -1.353, -9.319], [-4.145, -7.287, -9.3], [-8.319, -1.386, -9.266], [-2.078, -3.004, -9.449], [-10.38, -8.884, -9.418], [-6.233, -8.855, -9.377], [-6.211, -2.918, -9.3], [-8.318, -5.912, -7.256], [-4.143, 0.011, -7.248], [-8.311, 0.015, -7.235], [-4.145, -5.911, -7.238], [-2.08, -4.538, -7.303], [-10.379, -10.464, -7.306], [-6.226, -10.458, -7.292], [-6.229, -4.565, -7.266], [-8.308, -7.283, -5.193], [-10.385, -8.88, -5.193], [-4.154, -7.283, -5.193], [-6.231, -8.88, -5.193], [-4.154, -1.363, -5.193], [-6.231, -2.96, -5.193], [-8.308, -1.363, -5.193], [-2.077, -2.96, -5.193], [-8.308, -5.92, -3.116], [-10.385, -10.478, -3.116], [-4.154, -5.92, -3.116], [-6.231, -10.478, -3.116], [-4.154, 0.0, -3.116], [-6.231, -4.557, -3.116], [-8.308, 0.0, -3.116], [-2.077, -4.557, -3.116], [-8.308, -7.283, -1.038], [-10.385, -8.88, -1.038], [-4.154, -7.283, -1.038], [-6.231, -8.88, -1.038], [-4.154, -1.363, -1.038], [-6.231, -2.96, -1.038], [-8.308, -1.363, -1.038], [-2.077, -2.96, -1.038], [-8.308, -5.92, 1.038], [-10.385, -10.478, 1.038], [-4.154, -5.92, 1.038], [-6.231, -10.478, 1.038], [-4.154, 0.0, 1.038], [-6.231, -4.557, 1.038], [-8.308, 0.0, 1.038], [-2.077, -4.557, 1.038], [-8.308, -7.283, 3.116], [-10.385, -8.88, 3.116], [-4.154, -7.283, 3.116], [-6.231, -8.88, 3.116], [-4.154, -1.363, 3.116], [-6.231, -2.96, 3.116], [-8.308, -1.363, 3.116], [-2.077, -2.96, 3.116], [-8.308, -5.92, 5.193], [-10.385, -10.478, 5.193], [-4.154, -5.92, 5.193], [-6.231, -10.478, 5.193], [-4.154, 0.0, 5.193], [-6.231, -4.557, 5.193], [-8.308, 0.0, 5.193], [-2.077, -4.557, 5.193], [-8.293, -1.41, 7.181], [-8.33, -7.318, 7.233], [-4.172, -1.378, 7.252], [-4.129, -7.28, 7.264], [-6.222, -2.995, 7.291], [-6.219, -8.883, 7.283], [-2.09, -2.974, 7.304], [-10.404, -8.959, 7.374], [-8.277, -5.861, 9.2], [-8.314, -0.158, 9.281], [-4.127, -5.849, 9.265], [-4.241, -0.04, 9.313], [-6.217, -10.619, 9.304], [-6.204, -4.453, 9.498], [-2.013, -4.437, 9.534], [-10.461, -10.5, 9.571], [-8.514, -2.397, 10.873], [-8.258, -7.454, 11.128], [-6.013, -8.893, 11.264], [-4.242, -1.32, 11.434], [-4.077, -7.098, 11.389], [-6.007, -3.255, 11.726], [-10.579, -8.983, 11.896], [-2.857, -3.624, 12.206], [-7.008, -5.603, 12.545], [-6.766, -0.809, 12.738], [-7.095, -11.207, 12.804], [-8.573, -3.464, 13.39], [-8.181, -8.675, 13.421], [-4.303, -10.528, 13.424], [-4.283, -5.655, 13.414], [-9.728, -5.904, 14.235], [-5.518, -8.145, 14.342], [-1.261, -1.139, 14.448], [-5.556, -3.367, 14.398], [-9.758, -10.586, 14.517], [-11.08, -8.192, 14.806], [-2.762, -3.529, 15.063], [-6.95, -5.875, 15.286], [-6.888, -10.528, 15.435], [-6.839, -1.083, 15.528], [-4.149, -5.843, 16.166], [-8.279, -3.467, 16.224], [-4.029, -1.119, 16.146], [-4.115, -10.476, 16.211], [-8.372, -8.203, 16.171], [-9.603, -10.705, 17.244], [-5.642, -8.178, 17.163], [-9.654, -5.816, 17.108], [-5.48, -3.396, 17.127], [-1.212, -0.97, 17.214], [-11.1, -8.19, 17.927], [-6.943, -5.805, 18.063], [-2.732, -3.464, 17.929], [-6.91, -1.097, 18.259], [-6.922, -10.567, 18.159], [-4.091, -1.186, 18.969], [-4.161, -10.46, 18.978], [-8.434, -8.202, 18.957], [-4.152, -5.862, 18.94], [-8.405, -3.471, 19.055], [-9.722, -10.574, 19.936], [-5.607, -8.146, 19.901], [-9.743, -5.841, 19.909], [-5.604, -3.48, 19.863], [-1.407, -1.085, 19.975]]}, "structure_relaxed_in_r2scan": {"lattice_angstrom": [[-8.308, 0.0, 0.0], [-4.154, -11.84, 0.0], [1.133, -1.742, 39.179]], "species": ["Pd", "Pd", "Pd", "Pd", "Pd", "In", "In", "In", "In", "In", "Pd", "Pd", "Pd", "Pd", "Pd", "In", "In", "In", "In", "In", "In", "In", "In", "In", "In", "As", "As", "As", "As", "As", "As", "Ga", "Ga", "Ga", "Ga", "As", "As", "As", "As", "As", "In", "In", "In", "In", "Ga", "Ga", "Ga", "Ga", "As", "As", "As", "As", "As", "In", "As", "In", "As", "In", "As", "In", "Ga", "As", "Ga", "As", "Ga", "As", "Ga", "As", "As", "In", "As", "In", "As", "In", "As", "In", "Ga", "As", "Ga", "As", "Ga", "As", "Ga", "As", "As", "In", "As", "In", "As", "In", "As", "In", "Ga", "As", "Ga", "As", "Ga", "As", "Ga", "As", "As", "As", "As", "As", "In", "In", "In", "In", "Ga", "Ga", "Ga", "Ga", "As", "As", "As", "As", "In", "As", "In", "As", "As", "Pd", "In", "In", "In", "In", "In", "Pd", "Pd", "Pd", "Pd", "In", "In", "In", "In", "In", "Pd", "Pd", "Pd", "Pd", "Pd", "In", "In", "In", "In", "In", "Pd", "Pd", "Pd", "Pd", "Pd", "In", "In", "In", "In", "In", "Pd", "Pd", "Pd", "Pd", "Pd", "In", "In", "In", "In", "In"], "cartesian_positions_angstrom": [[-4.045, -1.785, -18.464], [-8.172, -4.007, -18.403], [-7.972, -8.852, -18.306], [-12.281, -11.091, -18.178], [-3.91, -6.435, -18.252], [-9.496, -11.11, -17.407], [-5.251, -8.696, -17.344], [-9.466, -6.406, -17.372], [-1.136, -1.644, -17.3], [-5.292, -4.058, -17.335], [-6.597, -1.693, -16.686], [-6.776, -6.45, -16.606], [-10.829, -8.701, -16.582], [-6.609, -10.911, -16.481], [-2.415, -3.944, -16.371], [-3.858, -1.327, -15.77], [-7.961, -4.152, -15.634], [-8.284, -8.799, -15.565], [-3.839, -6.127, -15.551], [-12.256, -11.466, -15.395], [-6.016, -9.8, -13.988], [-10.875, -9.254, -13.9], [-7.287, -6.719, -13.831], [-2.042, -3.275, -13.758], [-6.395, -2.952, -13.486], [-8.457, -1.363, -13.322], [-4.512, -7.365, -13.332], [-4.124, -1.682, -13.214], [-10.426, -10.466, -11.546], [-2.004, -4.681, -11.519], [-6.264, -10.491, -11.452], [-4.184, 0.0, -11.397], [-8.188, -5.976, -11.41], [-8.351, -0.021, -11.296], [-4.162, -5.91, -11.33], [-6.2, -4.494, -11.337], [-8.31, -7.292, -9.331], [-4.122, -1.336, -9.314], [-4.142, -7.295, -9.298], [-8.319, -1.382, -9.265], [-2.076, -3.0, -9.459], [-10.377, -8.893, -9.424], [-6.236, -8.853, -9.384], [-6.197, -2.901, -9.288], [-8.319, -5.914, -7.266], [-4.136, 0.019, -7.251], [-8.309, 0.015, -7.242], [-4.145, -5.914, -7.248], [-2.081, -4.538, -7.306], [-10.378, -10.468, -7.302], [-6.221, -10.455, -7.291], [-6.23, -4.565, -7.263], [-8.308, -7.283, -5.193], [-10.385, -8.88, -5.193], [-4.154, -7.283, -5.193], [-6.231, -8.88, -5.193], [-4.154, -1.363, -5.193], [-6.231, -2.96, -5.193], [-8.308, -1.363, -5.193], [-2.077, -2.96, -5.193], [-8.308, -5.92, -3.116], [-10.385, -10.478, -3.116], [-4.154, -5.92, -3.116], [-6.231, -10.478, -3.116], [-4.154, 0.0, -3.116], [-6.231, -4.557, -3.116], [-8.308, 0.0, -3.116], [-2.077, -4.557, -3.116], [-8.308, -7.283, -1.038], [-10.385, -8.88, -1.038], [-4.154, -7.283, -1.038], [-6.231, -8.88, -1.038], [-4.154, -1.363, -1.038], [-6.231, -2.96, -1.038], [-8.308, -1.363, -1.038], [-2.077, -2.96, -1.038], [-8.308, -5.92, 1.038], [-10.385, -10.478, 1.038], [-4.154, -5.92, 1.038], [-6.231, -10.478, 1.038], [-4.154, 0.0, 1.038], [-6.231, -4.557, 1.038], [-8.308, 0.0, 1.038], [-2.077, -4.557, 1.038], [-8.308, -7.283, 3.116], [-10.385, -8.88, 3.116], [-4.154, -7.283, 3.116], [-6.231, -8.88, 3.116], [-4.154, -1.363, 3.116], [-6.231, -2.96, 3.116], [-8.308, -1.363, 3.116], [-2.077, -2.96, 3.116], [-8.308, -5.92, 5.193], [-10.385, -10.478, 5.193], [-4.154, -5.92, 5.193], [-6.231, -10.478, 5.193], [-4.154, 0.0, 5.193], [-6.231, -4.557, 5.193], [-8.308, 0.0, 5.193], [-2.077, -4.557, 5.193], [-8.286, -1.411, 7.175], [-8.325, -7.319, 7.226], [-4.149, -1.382, 7.23], [-4.126, -7.269, 7.271], [-6.207, -2.989, 7.288], [-6.208, -8.88, 7.29], [-2.072, -2.982, 7.313], [-10.405, -8.946, 7.354], [-8.263, -5.862, 9.202], [-8.309, -0.195, 9.306], [-4.131, -5.859, 9.312], [-4.204, -0.043, 9.289], [-6.197, -10.609, 9.3], [-6.202, -4.452, 9.475], [-1.993, -4.429, 9.552], [-10.437, -10.528, 9.492], [-8.562, -2.434, 10.895], [-8.166, -7.458, 11.132], [-5.949, -8.963, 11.327], [-4.212, -1.34, 11.391], [-4.006, -7.153, 11.424], [-6.01, -3.217, 11.688], [-10.515, -9.09, 11.814], [-2.838, -3.601, 12.297], [-6.958, -5.588, 12.535], [-6.799, -0.815, 12.72], [-7.239, -11.244, 12.874], [-8.537, -3.489, 13.47], [-8.2, -8.682, 13.44], [-4.415, -10.545, 13.39], [-4.219, -5.704, 13.465], [-9.749, -5.966, 14.234], [-5.484, -8.132, 14.334], [-1.288, -1.162, 14.415], [-5.582, -3.395, 14.368], [-9.92, -10.482, 14.458], [-11.162, -8.084, 15.349], [-2.778, -3.565, 15.149], [-7.043, -5.908, 15.243], [-6.878, -10.497, 15.451], [-6.839, -1.104, 15.492], [-4.216, -5.782, 16.229], [-8.279, -3.466, 16.257], [-4.055, -1.067, 16.105], [-4.14, -10.504, 16.233], [-8.367, -8.214, 16.196], [-9.656, -10.662, 17.185], [-5.59, -8.193, 17.132], [-9.705, -5.826, 17.1], [-5.418, -3.314, 17.088], [-1.237, -1.013, 17.168], [-11.098, -8.187, 18.097], [-6.948, -5.792, 18.02], [-2.726, -3.435, 17.964], [-6.922, -1.087, 18.221], [-6.927, -10.542, 18.144], [-4.12, -1.101, 18.97], [-4.165, -10.547, 19.011], [-8.354, -8.13, 18.985], [-4.195, -5.807, 18.99], [-8.388, -3.496, 19.089], [-9.685, -10.544, 19.908], [-5.577, -8.13, 19.884], [-9.754, -5.817, 19.933], [-5.607, -3.447, 19.816], [-1.407, -1.109, 19.95]]}}], "notes_on_the_results": {"notes": ["at electron barriers under 0.17 eV the Fermi level is inside r²SCAN's own conduction band, whose electrons may hold the barrier up", "the search could add or remove atoms at the chemical potentials given, as if from a reservoir, and the interface energy includes what that gained; had the two crystals been their only source, with pure elements left over or the alloy's proportions shifted, the same cells would give 0.93 J/m², or less if those elements reacted in turn", "the calculated gap is 0.2 to 0.4 eV narrower than the measured one"]}, "run_times": ["structure search with the learned potential PET-MAD, 5 runs (86 to 185 atoms): 381 to 480 s each on 16 vCPUs (AMD EPYC, Intel Xeon).", "r²SCAN relaxation in our DFT code, 2 runs (184 to 185 atoms): 176 to 431 s each on 60 vCPUs (Intel Xeon).", "r²SCAN single point in our DFT code (185 atoms): 1,252 s on 60 vCPUs (AMD EPYC).", "r²SCAN relaxation in our DFT code, 2 runs (124 to 166 atoms): 152 to 287 s each on 16 vCPUs (AMD EPYC).", "r²SCAN single point in our DFT code (124 atoms): 311 s on 16 vCPUs (Intel Xeon).", "r²SCAN single point in our DFT code, 2 runs (166 to 184 atoms): 181 to 184 s each on 60 vCPUs (AMD EPYC, Intel Xeon)."]}